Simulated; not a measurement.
{"formula": "Tl2CdF4", "space_group": "I4/mmm", "property": "band gap", "method": {"name": "HSE06, without phonons or spin–orbit coupling, but for the values that name the coupling", "program": "dft", "known_error": "In our tests on ten halides of Tl or Pb, HSE06 without spin–orbit coupling missed the measured gap by 0.3 eV on average, either way."}, "notes": ["HSE06's band edges were sought on its k-mesh, at points where the ground state's bands lie at or near their edges, and where its own levels pointed to a narrower gap. So a place that symmetry doesn't fix is usually taken from those bands, and is only rough.", "The change that spin–orbit coupling makes to the gap is from HSE06 made self-consistent with it.", "In our tests on five halides of Tl or Pb, HSE06's gap with the coupling was 0.4 to 1.0 eV narrower than the measured one.", "Coordinates of k are in the reciprocal axes of the conventional cell."], "structure": {"cell": {"a": 4.402, "c": 13.691}, "sites": [["Tl", "4e", 0, 0, 0.3518], ["Cd", "2a", 0, 0, 0], ["F", "4c", 0, 0.5, 0], ["F", "4e", 0, 0, 0.1624]], "relaxed_in": "r²SCAN", "starting_structure": "a calculated one from the Alexandria database"}, "values": {"band_gap_eV": 4.78, "gap_type": "indirect", "valence_top_at": "zone-boundary point k = (0.5, 0, 0.5)", "conduction_bottom_at": "near k = (0.55, 0, 0)", "least_direct_gap_eV": 4.86, "least_direct_gap_at": "near k = (0.55, 0, 0)", "band_gap_with_spin_orbit_eV": 4.61, "least_direct_gap_with_spin_orbit_eV": 4.7}, "ground_state": {"method": "r²SCAN", "program": "dft", "energy_above_hull_meV_per_atom": 27, "band_gap_eV": 3.97, "band_gap_with_spin_orbit_eV": 3.8, "magnetic_order": "none"}, "notes_on_the_results": {"notes": ["At their nearest, the two edges' k-points lie 0.24 Å⁻¹ apart."]}, "run_times": {"this_property": ["HSE06 single point with band energies, 2 runs (7 atoms): 5 s (75 k-points, bands at 6 k-points) and 7 s (32 k-points, bands at 2 k-points) on 16 vCPUs.", "HSE06+SOC single point with band energies (7 atoms, 32 k-points, bands at 2 k-points): 17 s on 16 vCPUs (AMD EPYC).", "Together these used 7.7 vCPU-minutes."]}}